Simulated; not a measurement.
{"formula": "V3O5", "space_group": "P2/c", "property": "a calculation that gave no result", "of": {"calculation": "a swap", "settings": {"elements": "electronegative"}}, "method": {"name": "a swap, for the crystal as relaxed in r²SCAN+U (U = 1 eV on V)", "program": "dft"}, "notes": ["Those differ slightly, which adds to the error of any difference between the runs, and can by itself fail a check.", "The remaining notes are on the crystal's structure and ground state.", "In our tests on oxides, the gap in r²SCAN with a U missed measured ones by 0.5 eV on average, and was about as often too wide as too narrow.", "r²SCAN+U can choose the wrong magnetic order, or give one to a crystal that really has none."], "structure": {"cell": {"a": 9.862, "b": 5.083, "c": 6.96, "beta": 109.14}, "sites": [["V", "2a", 0, 0, 0], ["V", "2b", 0.5, 0.5, 0], ["V", "4g", 0.1301, 0.495, 0.4082], ["V", "4g", 0.3662, 0.0032, 0.0916], ["O", "2e", 0, 0.1853, 0.25], ["O", "2f", 0.5, 0.2951, 0.25], ["O", "4g", 0.0781, 0.3413, 0.6357], ["O", "4g", 0.1992, 0.15, 0.0345], ["O", "4g", 0.3142, 0.3404, 0.4777], ["O", "4g", 0.4181, 0.1509, 0.863]], "relaxed_in": "r²SCAN+U (U = 1 eV on V)", "starting_structure": "a measured one from the Crystallography Open Database"}, "ground_state": {"method": "r²SCAN+U", "program": "dft", "energy_above_hull_meV_per_atom": 0, "magnetic_order": "ferromagnetic"}, "notes_on_the_results": {"notes": ["It was stopped before it finished."]}, "run_times": {"this_calculation": ["The learned potential PET-OMat, relaxations of a supercell with an antisite pair (128 atoms, 35 defect positions): 8.6 min on 16 vCPUs (AMD EPYC).", "r²SCAN+U relaxation in a fixed cell, with its SCF unconverged, 9 runs (128 atoms, 15 k-points, spin-polarised): from 71 min to 3.8 h (6 steps) on 16 vCPUs (AMD EPYC), summing to 18 h.", "r²SCAN+U relaxation in a fixed cell, unfinished, 8 runs (128 atoms, 15 k-points, spin-polarised): 5.6 h each on 16 vCPUs (AMD EPYC), summing to 45 h.", "r²SCAN+U relaxation in a fixed cell, 8 runs (128 atoms, 15 k-points, spin-polarised): from 17 min (7 steps) to 74 min (57 steps) on 16 vCPUs (AMD EPYC), summing to 5.1 h.", "r²SCAN+U relaxation in a fixed cell, 12 runs (128 atoms, 15 k-points, spin-polarised): from 5.7 min (4 steps) to 78 min (57 steps) on 16 vCPUs (AMD EPYC), summing to 6.8 h.", "r²SCAN+U relaxation in a fixed cell, unconverged, 3 runs (128 atoms, 15 k-points, spin-polarised): from 87 min (62 steps) to 1.8 h (60 steps) on 16 vCPUs (AMD EPYC), summing to 4.9 h.", "r²SCAN+U single point, 2 runs (32 atoms, spin-polarised): 63 s (120 k-points) and 1.7 min (60 k-points) on 4 vCPUs.", "r²SCAN+U single point, 6 runs (128 atoms, 15 k-points, spin-polarised): 6.7 to 24 min each on 16 vCPUs (AMD EPYC), summing to 71 min.", "r²SCAN+U single point, 11 runs (128 atoms, 15 k-points, spin-polarised): 4.7 to 14 min each on 16 vCPUs (AMD EPYC), summing to 86 min.", "r²SCAN+U single point, 5 runs (128 atoms, 15 k-points, spin-polarised): 58 to 68 min each on 16 vCPUs (AMD EPYC), summing to 5.2 h.", "Together these used 1398 vCPU-hours."]}}